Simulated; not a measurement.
{"formula": "Sr3La3Zn2RuO12", "space_group": "Cm", "property": "refractive index and optical absorption", "method": {"name": "r²SCAN by independent particles, moved to HSE06's gap, without excitons, local fields, phonons or spin–orbit coupling", "program": "dft", "known_error": "We have no test on magnets, and in our tests on 54 other crystals with direct gaps over 1.2 eV, it missed the refractive index measured below the gap by 3% on average."}, "notes": ["The onsets share the error of HSE06's gap. In our one test on a magnet of a 4d or 5d metal HSE06's gap was about 2 eV wider than the measured one, and in 44 magnetic insulators of 3d metals it missed by 0.7 eV on average.", "The remaining notes are on the crystal's structure and ground state.", "r²SCAN can choose the wrong magnetic order, or give one to a crystal that really has none."], "caution": "Some of these results are doubtful; see the notes after them.", "structure": {"cell": {"a": 12.683, "b": 5.532, "c": 10.441, "beta": 127.2}, "sites": [["Sr", "2a", 0, 0, 0], ["Sr", "2a", 0.0498, 0, 0.6666], ["Sr", "2a", 0.3349, 0, 0.6617], ["La", "2a", 0.3743, 0, 0.3084], ["La", "2a", 0.6559, 0, 0.3139], ["La", "2a", 0.7253, 0, 0.0074], ["Zn", "2a", 0.0347, 0, 0.3291], ["Zn", "2a", 0.3624, 0, 0.9933], ["Ru", "2a", 0.6886, 0, 0.6606], ["O", "2a", 0.1939, 0, 0.0086], ["O", "2a", 0.2089, 0, 0.3421], ["O", "2a", 0.5385, 0, 0.6763], ["O", "2a", 0.541, 0, 0.0023], ["O", "2a", 0.8298, 0, 0.3047], ["O", "2a", 0.8376, 0, 0.6429], ["O", "4b", 0.0975, 0.257, 0.4953], ["O", "4b", 0.2731, 0.2547, 0.8226], ["O", "4b", 0.4434, 0.2484, 0.1646]], "relaxed_in": "r²SCAN", "starting_structure": "a calculated one from the Materials Project"}, "values": {"refractive_index_at_long_wavelengths": 2.14, "electronic_permittivity": 4.6, "refractive_index_at_589_nm": 2.26, "refractive_index_at_589_nm_by_polarisation": {"at 12° from a": 2.23, "at 3° from b": 2.26, "at 25° from c": 2.3}, "birefringence_at_long_wavelengths": 0.034, "birefringence_at_589_nm": 0.069, "abbe_number": null, "onset_of_direct_absorption_at_1_per_μm_eV": 2.33, "onset_above_band_gap_eV": 0.43, "onset_of_direct_absorption_at_10_per_μm_eV": 3.63, "direct_absorption_at_589_nm_per_μm": 0.39, "efficiency_of_an_ideal_solar_cell_0.5_μm_thick_by_direct_absorption_percent": 14.3}, "ground_state": {"method": "r²SCAN", "program": "dft", "energy_above_hull_meV_per_atom": 18, "magnetic_order": "antiferromagnetic"}, "notes_on_the_results": {"notes": ["Every transition is moved up by 1.12 eV, which makes the least direct gap 1.95 eV, as in HSE06. The band gap in HSE06 is 1.91 eV, and without phonons nothing is absorbed between the two.", "The transition across r²SCAN's least direct gap is forbidden or nearly so: its Kane energy 2|p|²/m is under 0.01 eV. No transition at that point up to 3.0 eV higher has a mean Kane energy of 1 eV.", "Direct absorption that is under 1 per μm, but can still matter in a thick piece, begins at the least direct gap of 1.95 eV.", "Some polarisation reaches 1 per μm at 2.21 eV, and at 2.56 eV all of them do, a spread of 0.36 eV. The first polarisation lies along b and the last nearly perpendicular to the bc plane, 84° apart. In between, the strongest absorption falls back to 1.5 per μm, at 2.50 eV.", "Up to 9 eV, the mean ε₂, smoothed, has peaks of 0.82 at 3.0 eV, 2.4 at 4.9 eV and 4.7 at 7.2 eV.", "Light of 589 nm lies above the direct gap, so the index there is the real part of a complex one, which we haven't tested and which can change fast with the wavelength. The mean index rises by 0.0825 from 656 to 486 nm, for an Abbe number of 15.3, which doesn't count, since the crystal absorbs at or near those wavelengths.", "Sunlight (AM1.5G) offers 16.8 mA/cm² above the band gap of 1.91 eV, of which a film 500 nm thick on a mirror, with no reflection at its front, absorbs 9.7. With only the radiative loss of a perfect absorber with that gap, a film's efficiency would be 14.3%. That is as uncertain as the absorption near the edge.", "The shift exceeds the gap that it corrects, so the strength of the absorption near the edge is uncertain. Where that absorption is strong, the index is uncertain too, even at long wavelengths. In a magnet one shift for all transitions is crude, and those within an ion's own shell, which colour many such crystals, are missing. r²SCAN misplaces the f levels of La, so the transitions from or to them are unreliable.", "The remaining notes are on the crystal's structure and ground state.", "Without a U, the gap in r²SCAN of a compound with moments on an open d shell can be several times too narrow.", "The ground state leaves out spin–orbit coupling, which is strong on Ru, and can change or remove the moments, and with them the order and any gap."]}, "run_times": {"this_property": ["HSE06 single point with band energies (42 atoms, 12 k-points, bands at 5 k-points, spin-polarised): 1.9 min on 32 vCPUs (AMD EPYC).", "r²SCAN single point with independent-particle optics, 2 runs (42 atoms, 96 k-points, spin-polarised): 5.9 min (1 k-point for the optics, 166 empty bands) and 2.6 h (237 empty bands) on 16 vCPUs (AMD EPYC).", "Together these used 45 vCPU-hours."]}}